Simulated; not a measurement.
{"formula": "LuAuS2", "space_group": "P6_3/mmc", "property": "refractive index and optical absorption", "method": {"name": "r²SCAN+rVV10 by independent particles, moved to HSE06's gap, without excitons, local fields, phonons or spin–orbit coupling", "program": "dft", "known_error": "In our tests on 54 crystals with direct gaps over 1.2 eV, it missed the refractive index measured below the gap by 3% on average, while Abbe numbers were about a quarter too high, and absorption near the edge was often only half the measured."}, "notes": ["If p, d or f levels of Au form a band edge, spin–orbit coupling mixes them, which can brighten a weak or forbidden transition, though not one that parity forbids.", "The onsets share the error of HSE06's gap. In our tests on 150 semiconductors to which it gave 1 to 4 eV, HSE06 missed the measured gap by 0.3 eV on average, and was up to about 1 eV too narrow in ionic ones.", "The remaining notes are on the crystal's structure and ground state.", "The gap in r²SCAN+rVV10 is typically 20 to 30% too narrow, by our tests.", "With spin–orbit coupling a gap in r²SCAN+rVV10 is usually too narrow, so it needn't be nearer the real one than the gap without."], "caution": "Some of these results are doubtful; see the notes after them.", "structure": {"cell": {"a": 3.93, "c": 14.719}, "sites": [["Lu", "2a", 0, 0, 0], ["Au", "2c", "1/3", "2/3", 0.25], ["S", "4f", "1/3", "2/3", 0.0949]], "relaxed_in": "r²SCAN+rVV10", "starting_structure": "a calculated one, made by putting other elements into a structure from the Materials Project or the Crystallography Open Database and relaxing it with the learned potential PET-OMat"}, "values": {"refractive_index_at_long_wavelengths": 2.42, "electronic_permittivity": 5.84, "refractive_index_at_589_nm": 2.55, "refractive_index_at_589_nm_by_polarisation": {"across c": 2.43, "along c": 2.78}, "birefringence_at_long_wavelengths": 0.31, "birefringence_at_589_nm": 0.354, "abbe_number": null, "onset_of_direct_absorption_at_1_per_μm_eV": 3.58, "onset_above_band_gap_eV": 1.08, "onset_of_direct_absorption_at_10_per_μm_eV": 3.65, "direct_absorption_at_589_nm_per_μm": 0, "efficiency_of_an_ideal_solar_cell_0.5_μm_thick_by_direct_absorption_percent": 0.7}, "ground_state": {"method": "r²SCAN+rVV10", "program": "dft", "energy_above_hull_meV_per_atom": 56, "magnetic_order": "none"}, "notes_on_the_results": {"notes": ["Every transition is moved up by 0.83 eV, which makes the least direct gap 2.77 eV, as in HSE06. The band gap in HSE06 is 2.50 eV, and without phonons nothing is absorbed between the two.", "The transition across r²SCAN+rVV10's least direct gap, at Γ, is forbidden or nearly so: its Kane energy 2|p|²/m is under 0.01 eV. The first transition at that point whose mean Kane energy is 1 eV or more lies 1.56 eV higher.", "Direct absorption that is under 1 per μm, but can still matter in a thick piece, begins at the least direct gap of 2.77 eV.", "The polarisations' onsets lie close together: their spread, from where one reaches 1 per μm to where all do, is 0.02 eV.", "Up to 10 eV, the mean ε₂, smoothed by 0.1 eV, has peaks of 7.1 at 4.5 eV, 8.6 at 5.5 eV, 7.5 at 6.4 eV and 7.5 at 7.3 eV.", "The mean index rises by 0.1142 from 656 to 486 nm, for an Abbe number of 13.6, which doesn't count, since with phonons the crystal would absorb some of that light across its indirect gap.", "Sunlight (AM1.5G) offers 6.2 mA/cm² above the band gap of 2.50 eV, of which a film 500 nm thick on a mirror, with no reflection at its front, absorbs 0.4 by direct transitions. With only the radiative loss of a perfect absorber with that gap, a film's efficiency would be 0.7%.", "Spin–orbit coupling, which is left out, narrows the least direct gap by 0.16 eV, and may move the onsets by as much.", "The remaining notes are on the crystal's structure and ground state.", "Another structure of this formula, one built by analogy in space group Pnma, lies 20 meV per atom below the crystal."]}, "run_times": {"this_property": ["HSE06 single point (8 atoms, 72 k-points): 14 s on 16 vCPUs (Intel Xeon).", "r²SCAN+rVV10 single point with independent-particle optics (8 atoms, 98 k-points, 103 bands, k·p interpolation between the k-points): 27 s on 4 vCPUs (AMD EPYC).", "r²SCAN+rVV10 single point with independent-particle optics (8 atoms, 98 k-points, 1 k-point for the optics, 25 empty bands): 11 s on 4 vCPUs (AMD EPYC).", "Together these used 6.3 vCPU-minutes."]}}